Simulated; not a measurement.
{"material": "amorphous SiO₂/largely crystalline HfO₂ with an oxide layer of 50% Mo and 50% Y", "family": "dipole layers between amorphous silica and largely crystalline hafnia", "design": {"dopant": "Y", "codopant": "Mo", "share": 50}, "added_cations_1e14_per_cm2": {"Mo": 3.63, "Y": 3.63}, "method": "Learned potentials made this structure. NEP89 quenched the two films, and PET-MAD relaxed them, and then, with every mass set to 25 u, melted the middle of the stack at 5000 K, held it at 3200 K for 4.5 ps, cooled it to 1400 K in 9 ps and then to 100 K, and relaxed it. r²SCAN at 500 eV (PAW, Γ point, dipole correction) then relaxed it for up to 12 steps, towards 0.12 eV/Å. Atoms tagged 0 stayed where the potentials put them, and those tagged 2 moved as one body. The undoped stacks' and crystalline oxides' values were calculated beforehand in the DFT code, with the same PAW files. A threshold shift is the vacuum step of a blank, which is the same stack with a layer of HfO₂, less this stack's.", "check_against_measurements": "This method missed its check: for six elements, differences between mean shifts were 0.32 V off, where 0.25 was allowed and predicting no change gives 0.44. That supports a large change's direction, and not its size. The other quantities are unchecked. No measured shift was compared for Mo. Measured with Y alone, in other stacks: −0.14 V for 0.1 nm of its oxide, and −0.22 V for 0.7 nm (Zheng et al., IEEE Transactions on Electron Devices, 2022).", "limits": "There is no silicon channel, gate metal or fixed charge, and the layer was put at the interface by hand. The potentials have no explicit long-range electrostatics. PET-MAD's energies favour large dipoles more than r²SCAN's do, so it probably exaggerates differences between layers. The slab's free faces can set its gap. The melt's height is fixed by an assumed volume for each oxide, which the added thickness mostly repeats.", "note": "This is one small glass. Its step scatters from glass to glass by 0.6 to 1.2 V, depending on the layer, so only the mean of many is a prediction. A state's shares are as the DFT code divides it among the atoms, and another division would give other shares.", "zero_of_the_shifts": "The blank only adds HfO₂ to HfO₂, which should shift nothing, yet its vacuum step lies 0.26 ± 0.05 V from that of the stack with no layer, for an unknown cause. So the zero of these shifts is unsure by about that much, and those from the blank were mostly more negative than the measured ones. This layer's mean shift is negative from the blank and positive from the stack with no layer, so the calculation doesn't show which way it moves a threshold.", "threshold_shift_of_all_cells_V": {"mean": -0.226, "standard_error": 0.074, "cells": 128, "mean_from_the_stack_with_no_layer": 0.039}, "r2SCAN": {"vacuum_step_hafnia_less_silica_eV": -1.024, "slab_gap_eV": 2.464, "highest_filled_state_shares": {"Si": 0.0, "O": 0.95, "Hf": 0.04, "Y": 0.0, "Mo": 0.0}, "lowest_empty_state_shares": {"Si": 0.0, "O": 0.37, "Hf": 0.01, "Y": 0.01, "Mo": 0.6}, "threshold_shift_V": -0.841, "largest_force_left_eV_per_angstrom": 0.079, "dopants": {"Mo": {"effective_coordination_number": 4.26, "oxygen_bond_angstrom": 1.824, "share_of_its_oxygens_on_Si": 0.11, "share_of_its_oxygens_on_Hf": 0.58}, "Y": {"effective_coordination_number": 5.29, "oxygen_bond_angstrom": 2.254, "share_of_its_oxygens_on_Si": 0.3, "share_of_its_oxygens_on_Hf": 0.61}}, "Si_O_Si_bridges": 43, "oxygens_on_one_Si": 10, "O_O_bonds": 0}, "structure_from_the_learned_potentials": {"cell_angstrom": [10.5, 10.5, 30.0], "elements": "Si O O O O Si O Si O O O O O O O O Si O O O O Si Si O Si Si Si Si O O O O O O O O O Si O O O Si Si O O O Si O Si Si Si Si O O Si O O O O O O O Si Si O O Si Si O Si O O O O O O O Hf O O O O O O Hf Hf Hf Hf Hf Hf Hf O O Hf Hf Hf Hf Hf Hf Hf Hf Hf Hf O O O O O Hf O O O Hf O O Hf O O O O O O O O O O O O O Hf O O Hf O O O O O Hf O O O O O O O O O O Y O Y O O O Mo O Mo Mo Y O O Y O O O O O Mo O", "tags": "00000110011001011111111110001000100000011011111001110100100101001111111022111212111212111222212111111221221221112122111222122212221122221112211211111111111111111111111111", "positions_angstrom": [[9.438, 1.567, 7.33], [3.667, 6.087, 7.489], [10.252, 8.343, 5.709], [7.912, 2.169, 7.483], [0.241, 3.894, 8.611], [10.312, 7.768, 12.269], [6.86, 2.533, 14.935], [0.986, 3.529, 7.238], [6.335, 0.138, 7.244], [7.516, 7.31, 10.087], [4.118, 1.815, 12.344], [3.45, 8.221, 9.013], [4.907, 9.695, 5.352], [1.863, 1.716, 10.842], [9.073, 8.654, 8.209], [1.756, 4.836, 12.993], [0.327, 4.912, 12.296], [4.028, 7.713, 13.306], [0.452, 5.133, 10.703], [4.505, 0.793, 15.068], [1.463, 7.861, 12.412], [6.363, 6.281, 10.605], [5.757, 8.056, 13.106], [9.957, 6.236, 12.722], [9.886, 4.814, 9.55], [6.342, 1.71, 7.6], [2.511, 9.424, 8.422], [1.383, 8.343, 5.913], [9.439, 8.761, 13.162], [2.467, 2.821, 7.36], [5.47, 8.047, 7.293], [5.261, 2.635, 6.783], [7.59, 2.312, 11.609], [9.355, 0.16, 6.549], [1.267, 4.969, 6.564], [10.402, 2.577, 6.474], [9.43, 6.233, 8.949], [3.481, 10.419, 5.764], [10.253, 1.352, 8.724], [1.542, 10.178, 9.495], [5.218, 6.428, 9.487], [2.72, 5.62, 6.243], [1.488, 0.135, 14.668], [8.624, 3.814, 9.794], [6.28, 2.308, 9.227], [2.994, 9.969, 11.946], [9.191, 2.152, 12.215], [7.583, 8.795, 5.964], [6.082, 9.27, 6.429], [2.714, 1.105, 12.114], [2.73, 8.721, 12.939], [8.99, 7.659, 9.498], [2.229, 6.995, 5.479], [9.958, 1.08, 11.232], [9.071, 9.065, 6.62], [2.196, 9.582, 5.194], [8.988, 1.667, 13.732], [1.453, 8.596, 7.519], [3.56, 4.339, 5.576], [5.831, 9.541, 12.541], [3.37, 10.364, 7.405], [9.96, 8.121, 10.701], [4.518, 7.212, 8.302], [3.714, 2.834, 6.263], [7.056, 3.51, 19.047], [9.906, 3.576, 12.402], [8.2, 1.531, 15.173], [7.18, 3.247, 10.256], [1.693, 1.168, 13.436], [0.635, 0.954, 10.048], [5.064, 2.643, 16.998], [3.457, 1.497, 5.333], [0.248, 9.873, 22.779], [3.752, 2.099, 22.988], [2.349, 9.294, 14.394], [1.278, 5.772, 18.248], [3.446, 3.235, 14.876], [7.251, 0.627, 24.368], [2.029, 3.448, 21.13], [7.247, 9.872, 22.781], [1.962, 6.031, 20.744], [1.928, 0.775, 20.843], [8.954, 3.772, 21.127], [5.499, 7.034, 24.799], [7.116, 4.662, 20.677], [3.75, 0.625, 24.367], [5.467, 2.16, 19.364], [7.244, 10.202, 20.624], [2.053, 7.594, 19.248], [1.999, 8.464, 23.264], [9.0, 3.217, 23.284], [8.998, 4.591, 24.753], [2.0, 1.777, 24.804], [8.514, 8.828, 14.929], [5.499, 8.464, 23.264], [0.191, 10.145, 20.68], [1.978, 2.188, 19.341], [2.997, 4.853, 17.542], [3.721, 10.156, 20.638], [3.702, 4.965, 20.752], [0.284, 9.79, 17.206], [7.248, 5.883, 24.378], [3.748, 5.884, 24.378], [3.692, 8.798, 19.142], [8.998, 7.032, 24.799], [5.498, 9.838, 24.731], [8.939, 8.757, 21.138], [1.997, 4.591, 24.753], [5.5, 3.215, 23.285], [5.522, 8.801, 21.113], [0.052, 8.702, 19.227], [1.964, 8.735, 21.058], [0.249, 5.883, 24.377], [10.035, 7.293, 15.368], [3.747, 4.623, 22.799], [0.25, 0.627, 24.367], [0.488, 0.724, 18.686], [6.985, 0.904, 18.948], [9.026, 0.788, 20.604], [0.248, 4.625, 22.797], [5.499, 4.592, 24.752], [7.25, 4.625, 22.798], [0.271, 3.35, 19.205], [0.249, 2.102, 22.988], [9.002, 9.836, 24.732], [1.998, 7.033, 24.797], [5.448, 0.795, 20.909], [3.749, 7.347, 22.982], [0.248, 7.346, 22.98], [8.999, 8.462, 23.264], [5.431, 5.945, 20.915], [5.472, 3.412, 21.114], [2.001, 3.216, 23.284], [9.0, 1.776, 24.806], [7.249, 7.346, 22.981], [7.251, 2.101, 22.989], [7.449, 6.266, 19.45], [3.699, 3.687, 19.192], [0.333, 4.677, 20.688], [5.502, 1.776, 24.806], [2.0, 9.838, 24.732], [7.448, 8.735, 19.143], [9.716, 6.377, 20.532], [3.744, 9.872, 22.779], [6.481, 4.648, 10.727], [7.489, 0.086, 14.886], [2.078, 0.724, 16.099], [4.62, 5.184, 16.357], [3.727, 6.242, 18.882], [5.901, 1.025, 13.215], [10.134, 4.72, 16.202], [5.535, 7.497, 19.398], [5.989, 6.823, 12.065], [5.626, 4.746, 14.018], [2.352, 2.913, 17.314], [8.892, 7.51, 19.395], [8.913, 1.805, 16.556], [0.364, 6.205, 16.478], [3.609, 1.962, 16.034], [8.875, 2.152, 18.718], [9.454, 6.806, 17.88], [7.37, 5.002, 16.187], [3.407, 5.456, 14.068], [0.018, 10.22, 15.17], [8.97, 9.198, 16.881], [3.722, 1.066, 19.01], [1.477, 8.2, 17.298], [6.75, 7.902, 14.385], [6.042, 4.161, 15.619], [2.11, 5.798, 15.817]]}, "structure_after_r2SCAN": {"cell_angstrom": [10.5, 10.5, 30.0], "elements": "Si O O O O Si O Si O O O O O O O O Si O O O O Si Si O Si Si Si Si O O O O O O O O O Si O O O Si Si O O O Si O Si Si Si Si O O Si O O O O O O O Si Si O O Si Si O Si O O O O O O O Hf O O O O O O Hf Hf Hf Hf Hf Hf Hf O O Hf Hf Hf Hf Hf Hf Hf Hf Hf Hf O O O O O Hf O O O Hf O O Hf O O O O O O O O O O O O O Hf O O Hf O O O O O Hf O O O O O O O O O O Y O Y O O O Mo O Mo Mo Y O O Y O O O O O Mo O", "tags": "00000110011001011111111110001000100000011011111001110100100101001111111022111212111212111222212111111221221221112122111222122212221122221112211211111111111111111111111111", "positions_angstrom": [[9.438, 1.567, 7.33], [3.667, 6.087, 7.489], [10.252, 8.343, 5.709], [7.912, 2.169, 7.483], [0.241, 3.894, 8.611], [10.137, 7.754, 12.258], [6.618, 2.58, 14.916], [0.986, 3.529, 7.238], [6.335, 0.138, 7.244], [7.51, 7.294, 10.122], [3.915, 1.831, 12.392], [3.45, 8.221, 9.013], [4.907, 9.695, 5.352], [1.736, 1.731, 10.858], [9.073, 8.654, 8.209], [1.551, 4.818, 13.044], [0.167, 4.89, 12.28], [3.837, 7.718, 13.272], [0.395, 5.109, 10.705], [4.221, 0.846, 15.091], [1.277, 7.842, 12.489], [6.332, 6.278, 10.608], [5.542, 8.059, 13.059], [9.765, 6.21, 12.655], [9.854, 4.8, 9.529], [6.342, 1.71, 7.6], [2.511, 9.424, 8.422], [1.383, 8.343, 5.913], [9.192, 8.734, 13.085], [2.467, 2.821, 7.36], [5.47, 8.047, 7.293], [5.261, 2.635, 6.783], [7.51, 2.287, 11.558], [9.355, 0.16, 6.549], [1.267, 4.969, 6.564], [10.402, 2.577, 6.474], [9.43, 6.233, 8.949], [3.481, 10.419, 5.764], [10.253, 1.352, 8.724], [1.53, 10.179, 9.489], [5.237, 6.404, 9.448], [2.72, 5.62, 6.243], [1.249, 0.111, 14.669], [8.576, 3.813, 9.741], [6.245, 2.308, 9.208], [2.791, 9.976, 11.967], [9.074, 2.108, 12.193], [7.583, 8.795, 5.964], [6.082, 9.27, 6.429], [2.526, 1.111, 12.151], [2.541, 8.73, 12.961], [8.965, 7.652, 9.488], [2.229, 6.995, 5.479], [9.859, 1.017, 11.231], [9.071, 9.065, 6.62], [2.196, 9.582, 5.194], [8.822, 1.706, 13.731], [1.453, 8.596, 7.519], [3.56, 4.339, 5.576], [5.611, 9.548, 12.5], [3.37, 10.364, 7.405], [9.926, 8.147, 10.68], [4.518, 7.212, 8.302], [3.714, 2.834, 6.263], [6.594, 3.687, 18.975], [9.779, 3.537, 12.342], [7.957, 1.572, 15.124], [7.141, 3.252, 10.235], [1.483, 1.151, 13.447], [0.566, 0.912, 10.058], [4.735, 2.739, 16.969], [3.457, 1.497, 5.333], [-0.242, 10.095, 22.692], [3.263, 2.321, 22.9], [2.177, 9.308, 14.421], [0.84, 5.857, 18.234], [3.119, 3.231, 14.841], [6.762, 0.848, 24.281], [1.556, 3.649, 21.039], [6.757, 10.094, 22.694], [1.512, 6.226, 20.684], [1.484, 0.976, 20.782], [8.487, 3.986, 21.027], [5.009, 7.255, 24.712], [6.643, 4.855, 20.592], [3.261, 0.847, 24.28], [5.01, 2.34, 19.299], [6.776, 10.381, 20.533], [1.58, 7.746, 19.186], [1.51, 8.686, 23.177], [8.51, 3.439, 23.196], [8.508, 4.813, 24.666], [1.511, 1.998, 24.716], [8.232, 8.854, 14.841], [5.01, 8.685, 23.176], [-0.25, 10.339, 20.595], [1.521, 2.355, 19.257], [2.594, 4.979, 17.474], [3.263, 10.336, 20.554], [3.247, 5.155, 20.67], [-0.14, 9.921, 17.16], [6.759, 6.105, 24.291], [3.259, 6.106, 24.29], [3.201, 8.959, 19.07], [8.509, 7.254, 24.712], [5.008, 10.06, 24.644], [8.452, 8.939, 21.038], [1.508, 4.813, 24.665], [5.011, 3.437, 23.197], [5.047, 8.998, 21.005], [-0.399, 8.883, 19.148], [1.474, 8.933, 20.974], [-0.241, 6.104, 24.29], [9.597, 7.281, 15.305], [3.258, 4.845, 22.711], [-0.239, 0.848, 24.28], [0.065, 0.874, 18.636], [6.528, 1.079, 18.876], [8.567, 0.969, 20.519], [-0.241, 4.846, 22.71], [5.009, 4.813, 24.665], [6.76, 4.847, 22.71], [-0.187, 3.496, 19.129], [-0.24, 2.324, 22.901], [8.513, 10.058, 24.645], [1.508, 7.254, 24.71], [4.982, 0.991, 20.843], [3.26, 7.569, 22.895], [-0.241, 7.568, 22.893], [8.51, 8.684, 23.177], [4.963, 6.153, 20.816], [4.999, 3.621, 21.036], [1.512, 3.437, 23.196], [8.511, 1.997, 24.718], [6.759, 7.568, 22.894], [6.762, 2.323, 22.902], [7.001, 6.457, 19.386], [3.251, 3.841, 19.131], [-0.126, 4.862, 20.59], [5.013, 1.998, 24.719], [1.511, 10.06, 24.645], [6.997, 8.915, 19.036], [9.291, 6.594, 20.46], [3.255, 10.094, 22.692], [6.467, 4.65, 10.749], [7.231, 0.145, 14.778], [1.756, 0.738, 16.113], [4.224, 5.236, 16.279], [3.278, 6.402, 18.785], [5.678, 1.019, 13.225], [9.718, 4.758, 16.255], [5.069, 7.685, 19.284], [5.851, 6.845, 12.024], [5.32, 4.774, 14.019], [1.975, 3.029, 17.227], [8.437, 7.692, 19.316], [8.655, 1.773, 16.527], [-0.071, 6.262, 16.479], [3.265, 1.994, 16.029], [8.433, 2.314, 18.666], [9.035, 6.942, 17.824], [6.981, 5.024, 16.243], [3.139, 5.528, 14.126], [-0.238, 10.175, 15.079], [8.582, 9.292, 16.782], [3.278, 1.218, 18.919], [1.005, 8.281, 17.228], [6.475, 7.914, 14.376], [5.695, 4.161, 15.62], [1.677, 5.872, 15.787]]}, "run_times": ["melt and quench of 2 cells with the learned potential PET-MAD, 64 runs (170 atoms): 2,051 to 5,493 s each on 4 vCPUs (AMD EPYC, Intel Xeon).", "r²SCAN relaxation, 128 runs (170 atoms): 131 to 1,350 s each on 16 vCPUs (AMD EPYC, Intel Xeon).", "HSE06 single point, 4 runs (170 atoms): 487 to 845 s each on 16 vCPUs (AMD EPYC, Intel Xeon)."]}